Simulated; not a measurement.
{"formula": "GdFeO3", "space_group": "Pnma", "property": "the optical frequencies, with the atoms that move in each", "method": {"name": "lattice dynamics at Γ, starting from the crystal as relaxed in r²SCAN", "program": "our DFT code", "run_in": "r²SCAN", "as_run": ["Our DFT code calculated the vibrations at Γ from displacements in r²SCAN, for the relaxed crystal, in its magnetic order and averaged over that order's domains."], "in_general": "The harmonic frequencies at the zone centre of the primitive cell are calculated in the ground state's own method and magnetic order, for a metal or an insulator. They leave out the longitudinal shift, anharmonicity and the rest of the zone, so they can't show that a crystal is stable. Against 15 or more crystals' measurements, r²SCAN's and HSE06's highest frequency was typically 2 or 3% off, more if soft. Our DFT code gives the force constants, or VASP the forces on displaced atoms, from which our own scripts take them. The scripts impose the crystal's symmetry and the acoustic sum rule, and find the modes."}, "notes": ["Our DFT code calculated the vibrations at Γ from displacements in r²SCAN, for the relaxed crystal, in its magnetic order and averaged over that order's domains."], "structure": {"cell": {"a": 5.617, "b": 7.657, "c": 5.332}, "sites": [["Gd", "4c", 0.0651, 0.25, 0.4831], ["Fe", "4a", 0, 0, 0], ["O", "4c", 0.4665, 0.25, 0.6027], ["O", "8d", 0.1984, 0.5533, 0.6967]], "relaxed_in": "r²SCAN", "starting_structure": "a measured one from the Crystallography Open Database"}, "values": {"lowest_optical_vibration_at_Γ_in_cm⁻¹": 81, "highest_vibration_at_Γ_without_the_longitudinal_shift_in_cm⁻¹": 626}, "notes_on_the_results": {"notes": ["Optical vibrations at Γ in cm⁻¹, each with the element that has the largest share of its kinetic energy: 81 (85% Gd), 96 (80% Gd), 105 (78% Gd), 107 (98% Gd), 109 (97% Gd), 127 (97% Gd), 136 (91% Gd), 148 (89% Gd), 153 (67% Fe), 156 (99% Gd), 159 (64% Fe), 162 (49% O), 171 (36% Gd), 184 (61% Fe), 189 (95% Fe), 228 (60% O), 230 (60% Fe), 231 (63% O), 244 (95% O), 249 (91% O), 249 (69% Fe), 273 (64% Fe), 283 (62% O), 287 (99% O), 292 (63% Fe), 292 (88% Fe), 296 (78% Fe), 317 (97% O), 318 (73% O), 323 (87% O), 327 (100% O), 328 (57% O), 335 (85% O), 337 (63% Fe), 343 (97% O), 346 (99% O), 375 (83% O), 391 (99% O), 394 (99% O), 399 (100% O), 400 (99% O), 407 (86% O), 453 (100% O), 469 (99% O), 472 (100% O), 476 (96% O), 481 (98% O), 481 (98% O), 506 (98% O), 507 (97% O), 521 (98% O), 523 (84% O), 526 (100% O), 534 (98% O), 580 (98% O), 595 (100% O), 626 (100% O). In a polar crystal these are the transverse frequencies.", "Each element's frequency in cm⁻¹, if one of its atoms moved in every primitive cell, all in step, with the other atoms held, as a root mean square over sites and directions: Gd 143, Fe 254 and O 411. The root mean square of all the frequencies at Γ, with the three acoustic ones as zero, is 344 cm⁻¹."]}, "run_times": {"this_calculation": ["Our DFT code, r²SCAN finite-difference Γ-point phonons with their ground state (20 atoms, 72 k-points, spin-polarised): 19 min on 16 vCPUs (AMD EPYC)."]}}